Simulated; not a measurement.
{"material": "amorphous SiO₂/largely crystalline HfO₂ with an oxide layer of 50% Cs and 50% Nb", "family": "dipole layers between amorphous silica and largely crystalline hafnia", "design": {"dopant": "Cs", "codopant": "Nb", "share": 50}, "added_cations_1e14_per_cm2": {"Cs": 3.63, "Nb": 3.63}, "method": "Learned potentials made this structure. NEP89 quenched the two films, and PET-MAD relaxed them, and then, with every mass set to 25 u, melted the middle of the stack at 5000 K, held it at 3200 K for 4.5 ps, cooled it to 1400 K in 9 ps and then to 100 K, and relaxed it. r²SCAN at 500 eV (PAW, Γ point, dipole correction) then relaxed it for up to 12 steps, towards 0.12 eV/Å. Atoms tagged 0 stayed where the potentials put them, and those tagged 2 moved as one body. The undoped stacks' and crystalline oxides' values were calculated beforehand in the DFT code, with the same PAW files. A threshold shift is the vacuum step of a blank, which is the same stack with a layer of HfO₂, less this stack's.", "check_against_measurements": "This method missed its check: for six elements, differences between mean shifts were 0.32 V off, where 0.25 was allowed and predicting no change gives 0.44. That supports a large change's direction, and not its size. The other quantities are unchecked. No measured shift was compared for Cs. No measured shift was compared for Nb.", "limits": "There is no silicon channel, gate metal or fixed charge, and the layer was put at the interface by hand. The potentials have no explicit long-range electrostatics. PET-MAD's energies favour large dipoles more than r²SCAN's do, so it probably exaggerates differences between layers. The slab's free faces can set its gap. The melt's height is fixed by an assumed volume for each oxide, which the added thickness mostly repeats.", "note": "This is one small glass. Its step scatters from glass to glass by 0.6 to 1.2 V, depending on the layer, so only the mean of many is a prediction. A state's shares are as the DFT code divides it among the atoms, and another division would give other shares.", "zero_of_the_shifts": "The blank only adds HfO₂ to HfO₂, which should shift nothing, yet its vacuum step lies 0.26 ± 0.05 V from that of the stack with no layer, for an unknown cause. So the zero of these shifts is unsure by about that much, and those from the blank were mostly more negative than the measured ones.", "threshold_shift_of_all_cells_V": {"mean": -1.12, "standard_error": 0.103, "cells": 126, "mean_from_the_stack_with_no_layer": -0.86}, "r2SCAN": {"vacuum_step_hafnia_less_silica_eV": -0.448, "slab_gap_eV": 3.742, "highest_filled_state_shares": {"O": 0.95, "Si": 0.0, "Hf": 0.04, "Cs": 0.0, "Nb": 0.01}, "lowest_empty_state_shares": {"O": 0.29, "Si": 0.0, "Hf": 0.07, "Cs": 0.0, "Nb": 0.63}, "threshold_shift_V": -0.781, "largest_force_left_eV_per_angstrom": 0.542, "dopants": {"Cs": {"effective_coordination_number": 7.05, "oxygen_bond_angstrom": 3.134, "share_of_its_oxygens_on_Si": 0.39, "share_of_its_oxygens_on_Hf": 0.57}, "Nb": {"effective_coordination_number": 4.78, "oxygen_bond_angstrom": 1.939, "share_of_its_oxygens_on_Si": 0.0, "share_of_its_oxygens_on_Hf": 0.89}}, "Si_O_Si_bridges": 47, "oxygens_on_one_Si": 2, "O_O_bonds": 0}, "structure_from_the_learned_potentials": {"cell_angstrom": [10.5, 10.5, 30.0], "elements": "O Si O O Si Si O O O O O Si O Si O Si O O Si O O O O Si Si O Si O Si O Si O O O Si Si O O Si O O O Si O Si O Si Si Si O O O Si Si O O O Si O O O O O O O Si O O O O O O O O O Hf Hf O O O O O O O O Hf O O O O O O O Hf O O O O O O Hf Hf O O O O Hf O Hf Hf O O O Hf Hf O O O O Hf O O O Hf O Hf O O O Hf Hf Hf O Hf O Hf O Hf Hf Hf Hf O O Hf O O Cs O O Nb Nb O Cs O Nb O O O O Cs Cs O O Nb", "tags": "10000011001001100010110110111100101010111001000100110000111000100000101021221112222212211222121221111221111112211112122111212222222222111122111111111111111111111111", "positions_angstrom": [[8.499, 9.36, 9.549], [5.124, 1.172, 6.152], [5.323, 3.706, 8.49], [8.865, 1.651, 5.855], [7.66, 2.62, 6.374], [10.136, 1.412, 6.825], [7.726, 1.478, 12.319], [3.75, 0.222, 10.447], [8.237, 4.099, 6.121], [4.528, 6.225, 8.496], [0.273, 8.469, 12.208], [8.641, 9.618, 7.982], [7.549, 8.554, 5.13], [3.845, 10.202, 12.024], [1.708, 4.231, 12.092], [0.167, 6.698, 8.516], [8.772, 8.165, 7.28], [3.753, 8.69, 8.957], [2.812, 9.982, 9.364], [9.89, 0.076, 7.703], [0.219, 4.284, 9.968], [5.024, 0.836, 12.498], [0.75, 8.021, 7.72], [9.901, 7.219, 11.577], [0.931, 9.922, 11.754], [2.434, 0.303, 8.016], [7.418, 8.629, 10.505], [8.279, 7.62, 11.475], [1.751, 3.881, 10.51], [3.172, 4.39, 9.863], [5.025, 7.752, 8.54], [9.002, 6.321, 5.312], [6.164, 1.788, 10.223], [10.246, 2.674, 7.854], [9.263, 1.792, 11.83], [6.013, 2.256, 8.687], [10.237, 0.503, 12.091], [3.163, 4.462, 7.093], [10.456, 2.752, 9.447], [10.128, 5.867, 12.443], [6.723, 9.828, 11.302], [3.552, 1.296, 5.772], [1.809, 5.321, 6.79], [2.258, 10.443, 12.585], [9.44, 5.14, 6.34], [1.423, 5.681, 8.343], [2.34, 0.419, 6.406], [0.256, 4.403, 13.008], [8.935, 7.883, 5.671], [7.305, 10.165, 7.257], [1.414, 9.699, 10.196], [9.774, 3.158, 12.499], [4.047, 4.688, 8.485], [1.264, 8.144, 6.171], [5.156, 1.198, 7.79], [0.493, 4.634, 6.07], [6.254, 7.839, 9.65], [6.38, 0.889, 11.576], [9.256, 1.994, 10.206], [9.471, 5.82, 7.817], [0.996, 1.225, 6.0], [10.416, 8.448, 5.267], [5.812, 5.576, 17.229], [2.024, 6.709, 5.924], [6.22, 2.295, 5.662], [6.49, 9.203, 6.209], [7.465, 2.416, 7.978], [5.609, 8.139, 7.065], [10.365, 7.066, 10.033], [2.268, 9.375, 5.883], [1.465, 2.31, 10.023], [5.518, 10.246, 5.474], [4.412, 5.067, 24.82], [8.183, 7.493, 17.138], [6.896, 10.316, 23.052], [8.371, 3.316, 24.439], [8.345, 6.894, 20.888], [8.289, 8.994, 20.831], [5.676, 8.66, 21.301], [1.646, 3.313, 23.053], [4.414, 8.565, 24.816], [6.893, 3.317, 23.056], [9.619, 3.324, 22.852], [4.414, 1.566, 24.817], [8.348, 1.058, 20.689], [5.781, 5.067, 23.347], [4.372, 10.318, 22.86], [2.974, 10.291, 17.2], [9.807, 3.367, 19.402], [1.646, 6.813, 23.056], [1.972, 1.561, 24.867], [9.666, 1.568, 24.805], [0.377, 1.717, 21.19], [0.533, 5.063, 23.338], [10.277, 5.465, 17.183], [7.226, 8.567, 24.868], [1.971, 5.06, 24.868], [1.536, 7.524, 18.505], [0.524, 8.577, 21.279], [5.541, 8.668, 16.452], [6.496, 2.745, 17.774], [0.536, 8.562, 23.336], [4.368, 6.818, 22.861], [5.406, 5.086, 21.286], [8.255, 5.018, 21.404], [0.451, 1.412, 17.052], [3.111, 10.17, 20.883], [2.997, 2.384, 20.691], [10.172, 7.379, 17.702], [0.536, 1.562, 23.335], [7.227, 1.565, 24.866], [4.444, 10.444, 19.575], [6.455, 9.127, 18.689], [6.697, 10.312, 20.366], [8.506, 3.154, 20.863], [1.972, 8.564, 24.867], [9.943, 9.582, 18.666], [6.895, 6.816, 23.057], [1.649, 10.313, 23.05], [1.46, 6.919, 20.324], [2.997, 5.288, 16.615], [3.173, 5.596, 19.91], [9.665, 5.068, 24.812], [4.898, 3.253, 20.63], [9.666, 8.564, 24.808], [8.372, 6.814, 24.44], [4.366, 3.321, 22.862], [9.619, 6.817, 22.851], [7.224, 5.066, 24.87], [3.117, 3.312, 24.446], [8.372, 10.314, 24.437], [5.784, 1.565, 23.345], [9.622, 10.316, 22.851], [3.119, 10.312, 24.443], [6.849, 3.341, 19.745], [5.045, 10.347, 17.587], [5.704, 1.522, 21.293], [4.806, 6.944, 20.6], [3.118, 6.812, 24.446], [5.784, 8.566, 23.345], [9.956, 10.222, 20.564], [3.067, 8.188, 20.855], [0.923, 4.94, 21.139], [10.21, 3.544, 17.404], [5.416, 1.527, 16.531], [4.207, 8.716, 12.352], [4.901, 6.112, 11.941], [9.873, 6.771, 19.669], [4.477, 7.222, 18.573], [1.113, 10.28, 17.656], [4.013, 5.354, 18.027], [8.319, 3.029, 17.03], [8.356, 10.468, 15.569], [1.6, 3.473, 18.53], [6.404, 7.457, 17.68], [0.47, 8.933, 16.465], [4.609, 3.54, 18.575], [1.572, 0.01, 19.656], [0.534, 4.273, 14.537], [2.911, 2.529, 15.108], [2.821, 7.851, 15.04], [6.595, 0.988, 18.623], [6.755, 6.759, 19.668], [1.337, 3.233, 20.314]]}, "structure_after_r2SCAN": {"cell_angstrom": [10.5, 10.5, 30.0], "elements": "O Si O O Si Si O O O O O Si O Si O Si O O Si O O O O Si Si O Si O Si O Si O O O Si Si O O Si O O O Si O Si O Si Si Si O O O Si Si O O O Si O O O O O O O Si O O O O O O O O O Hf Hf O O O O O O O O Hf O O O O O O O Hf O O O O O O Hf Hf O O O O Hf O Hf Hf O O O Hf Hf O O O O Hf O O O Hf O Hf O O O Hf Hf Hf O Hf O Hf O Hf Hf Hf Hf O O Hf O O Cs O O Nb Nb O Cs O Nb O O O O Cs Cs O O Nb", "tags": "10000011001001100010110110111100101010111001000100110000111000100000101021221112222212211222121221111221111112211112122111212222222222111122111111111111111111111111", "positions_angstrom": [[8.504, 9.39, 9.55], [5.124, 1.172, 6.152], [5.323, 3.706, 8.49], [8.865, 1.651, 5.855], [7.66, 2.62, 6.374], [10.136, 1.412, 6.825], [7.726, 1.527, 12.299], [3.756, 0.293, 10.384], [8.237, 4.099, 6.121], [4.528, 6.225, 8.496], [0.255, 8.552, 12.169], [8.641, 9.618, 7.982], [7.549, 8.554, 5.13], [3.864, 10.268, 11.949], [1.632, 4.276, 12.076], [0.167, 6.698, 8.516], [8.772, 8.165, 7.28], [3.753, 8.69, 8.957], [2.826, 9.982, 9.35], [9.89, 0.076, 7.703], [0.199, 4.315, 9.945], [5.018, 0.902, 12.459], [0.75, 8.021, 7.72], [9.886, 7.306, 11.552], [0.94, 9.991, 11.715], [2.434, 0.303, 8.016], [7.399, 8.664, 10.484], [8.264, 7.672, 11.474], [1.736, 3.917, 10.489], [3.152, 4.38, 9.845], [5.025, 7.752, 8.54], [9.002, 6.321, 5.312], [6.184, 1.792, 10.211], [10.246, 2.674, 7.854], [9.251, 1.842, 11.798], [6.013, 2.256, 8.687], [10.269, 0.597, 12.055], [3.163, 4.462, 7.093], [10.449, 2.777, 9.443], [10.072, 5.947, 12.426], [6.743, 9.861, 11.313], [3.552, 1.296, 5.772], [1.809, 5.321, 6.79], [2.28, 10.511, 12.512], [9.44, 5.14, 6.34], [1.423, 5.681, 8.343], [2.34, 0.419, 6.406], [0.184, 4.485, 12.917], [8.935, 7.883, 5.671], [7.305, 10.165, 7.257], [1.42, 9.723, 10.168], [9.7, 3.232, 12.487], [4.047, 4.688, 8.485], [1.264, 8.144, 6.171], [5.156, 1.198, 7.79], [0.493, 4.634, 6.07], [6.262, 7.881, 9.626], [6.386, 0.916, 11.57], [9.228, 2.046, 10.185], [9.471, 5.82, 7.817], [0.996, 1.225, 6.0], [10.416, 8.448, 5.267], [5.988, 6.334, 16.519], [2.024, 6.709, 5.924], [6.22, 2.295, 5.662], [6.49, 9.203, 6.209], [7.465, 2.416, 7.978], [5.609, 8.139, 7.065], [10.35, 7.091, 10.021], [2.268, 9.375, 5.883], [1.438, 2.334, 10.049], [5.518, 10.246, 5.474], [4.567, 5.862, 24.122], [8.327, 8.275, 16.412], [7.051, 11.111, 22.355], [8.526, 4.111, 23.742], [8.524, 7.671, 20.226], [8.438, 9.782, 20.145], [5.8, 9.463, 20.598], [1.801, 4.108, 22.356], [4.569, 9.36, 24.119], [7.048, 4.112, 22.359], [9.774, 4.12, 22.154], [4.569, 2.361, 24.119], [8.506, 1.849, 20.03], [5.936, 5.862, 22.649], [4.526, 11.113, 22.162], [3.166, 11.005, 16.524], [10.025, 4.134, 18.694], [1.801, 7.608, 22.358], [2.127, 2.356, 24.169], [9.821, 2.363, 24.108], [0.529, 2.543, 20.482], [0.688, 5.858, 22.641], [10.473, 6.324, 16.424], [7.381, 9.362, 24.17], [2.126, 5.856, 24.171], [1.68, 8.382, 17.816], [0.664, 9.353, 20.59], [5.708, 9.394, 15.755], [6.721, 3.494, 17.127], [0.691, 9.357, 22.639], [4.523, 7.613, 22.164], [5.537, 5.879, 20.574], [8.397, 5.795, 20.702], [0.678, 2.138, 16.496], [3.334, 10.952, 20.199], [3.147, 3.222, 19.937], [10.29, 8.186, 17.032], [0.691, 2.357, 22.638], [7.382, 2.36, 24.169], [4.621, 11.263, 18.854], [6.572, 9.872, 18.018], [6.873, 11.1, 19.686], [8.738, 3.932, 20.16], [2.127, 9.359, 24.17], [10.084, 10.37, 18.013], [7.05, 7.611, 22.36], [1.804, 11.109, 22.353], [1.608, 7.727, 19.62], [3.308, 5.884, 15.809], [3.292, 6.375, 19.166], [9.82, 5.864, 24.115], [5.066, 4.023, 19.955], [9.821, 9.36, 24.11], [8.527, 7.609, 23.743], [4.521, 4.116, 22.164], [9.774, 7.612, 22.154], [7.379, 5.861, 24.172], [3.272, 4.107, 23.748], [8.527, 11.11, 23.74], [5.938, 2.36, 22.648], [9.777, 11.112, 22.154], [3.274, 11.107, 23.745], [7.036, 4.081, 19.078], [5.228, 11.095, 16.886], [5.837, 2.28, 20.6], [4.958, 7.732, 19.889], [3.273, 7.607, 23.748], [5.939, 9.362, 22.647], [10.127, 11.031, 19.901], [3.228, 8.975, 20.136], [1.074, 5.747, 20.443], [10.434, 4.366, 16.584], [5.606, 2.297, 15.869], [4.256, 8.792, 12.238], [5.895, 6.723, 13.362], [10.027, 7.55, 18.976], [4.633, 7.938, 17.857], [1.305, 11.002, 17.039], [4.177, 6.044, 17.326], [8.502, 3.855, 16.347], [8.578, 11.265, 15.277], [1.792, 4.398, 17.773], [6.568, 8.216, 17.028], [0.575, 9.73, 15.801], [4.817, 4.29, 17.894], [1.754, 0.773, 19.019], [0.431, 4.363, 14.472], [3.114, 2.949, 14.603], [2.821, 8.432, 14.741], [6.87, 1.709, 17.904], [6.925, 7.549, 18.987], [1.49, 4.078, 19.549]]}, "run_times": ["melt and quench of 2 cells with the learned potential PET-MAD, 64 runs (164 atoms): 2,175 to 7,073 s each on 4 vCPUs (AMD EPYC, Intel Xeon).", "r²SCAN relaxation, 127 runs (164 atoms): 113 to 1,420 s each on 16 vCPUs (AMD EPYC, Intel Xeon).", "HSE06 single point, 4 runs (164 atoms): 481 to 994 s each on 16 vCPUs (AMD EPYC, Intel Xeon)."]}